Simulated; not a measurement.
{"formula": "BaLaAuSe3", "space_group": "Cmcm", "property": "lattice thermal conductivity", "of": {"temperature_K": 600}, "method": {"name": "the phonons' Boltzmann equation with three-phonon, four-phonon and isotope scattering, and wave-like tunnelling between branches, on forces from r²SCAN+rVV10", "program": "The DFT code, phono3py 4.13 and FourPhonon 1.3, with our own scripts for the force constants", "known_error": "In our tests near 300 K, some in PBEsol, crystals that were too anharmonic for this method or had imaginary modes came out at 0.3 to 4 times the measured value."}, "notes": ["The crystal is taken as perfectly ordered, and any mixing of its elements on one kind of site, as in a solid solution, would usually lower the conductivity, and greatly if their masses differ widely.", "An element's sites are numbered in the order in which the structure lists them.", "Wavevectors q are in the reciprocal axes of the conventional cell. After ≡ comes the shortest equivalent one.", "The values leave out spin–orbit coupling.", "The remaining notes are on the crystal's structure and ground state.", "The gap in r²SCAN+rVV10 is typically 20 to 30% too narrow, by our tests."], "caution": "Some of these results are doubtful; see the notes after them.", "structure": {"cell": {"a": 4.333, "b": 14.15, "c": 11.041}, "sites": [["Ba", "4c", 0, 0.2496, 0.25], ["La", "4a", 0, 0, 0], ["Au", "4c", 0, 0.5336, 0.25], ["Se", "4c", 0, 0.9194, 0.25], ["Se", "8f", 0, 0.3569, 0.5598]], "relaxed_in": "r²SCAN+rVV10", "starting_structure": "a calculated one from the Open Quantum Materials Database"}, "values": {"conductivity_W_per_m_K": null}, "ground_state": {"method": "r²SCAN+rVV10", "program": "dft", "energy_above_hull_meV_per_atom": 9, "magnetic_order": "none"}, "notes_on_the_results": {"notes": ["The conductivity isn't settled, since in displacements as large as thermal motion's at 600 K the cubic forces are 31.6% of the harmonic ones, and we trust force constants of the lattice at rest only up to 30%. The fitted force constants give no imaginary phonon.", "Its phonons' widths are on average 22.0% of their frequencies, counting none as over 100%, where we trust this perturbation theory only up to 8%. Without four-phonon scattering, whose calculated rates are unsure once they are so high, the mean width would be 12.3%. The solution itself came to 0.29 W/(m K), as a mean over directions. That and the figures below may be far off, and count as no values. In our tests, crystals that were too anharmonic mostly came out at 0.4 to 0.9 times their measured conductivities, but CuI at 4 times. The force constants were fitted to the forces in 118 randomly displaced supercells, with Born charges found by perturbation theory with r²SCAN.", "By direction, the solution came to 0.35 W/(m K) along a, 0.21 along b and 0.31 along c.", "The heat capacity is 1.46 MJ/(m³ K). In displacements as large as classical thermal motion's, the cubic forces are 32% of the harmonic ones. The strongest bonds set that figure, which says little of a loosely held atom. Over all the modes, most of which carry little heat, the phonons' widths are on average 22.0% of their frequencies, and would be 12.3% without four-phonon scattering. Four-phonon collisions make 35% of the scattering of those that carry the heat.", "Half of the heat is carried by phonons below 55 cm⁻¹, and nine tenths below 131, in a spectrum that reaches 197. Half is carried by free paths of over 0.76 nm, in modes that hold 4.8% of the heat capacity. Half is carried by phonons that are faster than 1.2 km/s, and half by those that live longer than 0.62 ps. These medians follow whichever modes still carry the heat, so more scattering can raise them.", "By frequency, in steps of 20 cm⁻¹ from zero, the shares of the heat are 22, 20, 10, 15, 14, 8, 3, 3 and 4%, with 1% above 180. By branch, counted from the lowest at each wavevector, the first 6 carry 19, 6, 6, 6, 4 and 3%, and the other 30 together 56%.", "These are the 8 modes with the largest shares of the heat on this mesh of 750 wavevectors, each with its number of equivalent wavevectors, its frequency, speed and lifetime, and their joint share: branch 1 at q = (0, 1/5, 1/5), ×4, 13 cm⁻¹, 1.6 km/s, 16 ps, 4.3%; branch 1 at q = (1/15, 0, 0), ×2, 10 cm⁻¹, 1.8 km/s, 22 ps, 3.6%; branch 1 at q = (0, 0, 1/5), ×2, 7 cm⁻¹, 1.4 km/s, 19 ps, 2.2%; branch 1 at q = (0, 1/5, 0), ×2, 5 cm⁻¹, 0.93 km/s, 31 ps, 1.2%; branch 1 at q = (0, 2/5, 1/5), ×4, 18 cm⁻¹, 1.6 km/s, 5.7 ps, 1.0%; branch 1 at q = (1/15, 1/5, 0), ×4, 11 cm⁻¹, 1.7 km/s, 3.2 ps, 0.8%; branch 1 at q = (1/15, 2/5, 0), ×4, 13 cm⁻¹, 1.5 km/s, 4.8 ps, 0.8%; branch 2 at q = (1/15, 1/5, 0), ×4, 12 cm⁻¹, 1.6 km/s, 3.2 ps, 0.7%. The modes nearest Γ also stand for the longer waves that the mesh misses, so their shares, and those of the lowest frequencies, depend on the mesh. The four-phonon rates are sampled at random, so the lifetime and share of a mode that is scattered mostly that way can be far off.", "It would be 49% higher without four-phonon scattering, the same with one isotope of each element, and 1% lower by relaxation times, which treat every collision as resisting the flow. Tunnelling between modes gives 60% of it, or 0.17 W/(m K), which is left out of the shares of the heat above. Our own correction for the longest sound waves, which phono3py's mesh samples poorly, gives 3% of the conductivity. In grains of 100 nm, whose walls scatter every phonon, it is 0.29 W/(m K), or 100% as much. That includes 0.17 W/(m K) of tunnelling, which was calculated again with the walls' scattering added to the modes' widths. Of the heat in those grains, tunnelling aside, half is carried below 61 cm⁻¹ and nine tenths below 133, and the lowest three branches carry 29%. With tunnelling, the conductivity within such a grain is 0.34 W/(m K) along a, 0.20 along b and 0.31 along c. Tunnelling isn't calculated again for the mean values without four-phonon scattering and with one isotope of each element, but is held at 0.17 W/(m K).", "By the fitted force constants, the lowest optical mode at Γ is 22 cm⁻¹, moving the atoms mostly along a, with 68% of its kinetic energy on Au, 17% on Se (17% on Se2) and 11% on La; and the lowest mode of the waves that double the cell, at the zone-boundary point q = (1, 0, 0) ≡ (0, 1, 0), is 11 cm⁻¹, moving the atoms mostly along c, with 36% of its kinetic energy on Ba, 32% on Se (27% on Se2) and 23% on La. Under 40 cm⁻¹ the fit can be off by tens of cm⁻¹, and can hide a weak instability. A mode can be low because its atoms are heavy, so these shares needn't show which atom is held most loosely.", "At 600 K its phonons are strongly damped. Heat then also shifts their frequencies, which is left out, and can change the value by a third or more.", "In its harmonic spectrum, by frozen waves, a mode at Γ or on the zone's boundary is too soft, beside the calculation's noise, to be sure of its frequency or that it's real."]}, "run_times": {"this_property": ["Drawing of randomly displaced supercells: 2 s on 4 vCPUs (AMD EPYC).", "r²SCAN+rVV10 single point, 122 runs: from 11 s (36 atoms, 8 k-points) to 48 s (60 atoms, 12 k-points) on 16 vCPUs (AMD EPYC), summing to 45 min.", "r²SCAN DFPT permittivity and Born charges with their ground state (12 atoms, 81 k-points, further k-points of its own for the field's response): 73 s on 16 vCPUs (AMD EPYC).", "phono3py and FourPhonon, phonon Boltzmann transport with three-phonon scattering and randomly sampled four-phonon processes, after a fit of force constants to given forces (12 atoms, 750 three-phonon q-points): 3.9 min on 16 vCPUs (Intel Xeon).", "Together these used 13 vCPU-hours."]}}